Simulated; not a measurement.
{"material": "amorphous SiO₂/largely crystalline HfO₂ with an oxide layer of 75% La and 25% Nb", "family": "dipole layers between amorphous silica and largely crystalline hafnia", "design": {"dopant": "Nb", "codopant": "La", "share": 75}, "added_cations_1e14_per_cm2": {"La": 5.44, "Nb": 1.81}, "method": "Learned potentials made this structure. NEP89 quenched the two films, and PET-MAD relaxed them, and then, with every mass set to 25 u, melted the middle of the stack at 5000 K, held it at 3200 K for 4.5 ps, cooled it to 1400 K in 9 ps and then to 100 K, and relaxed it. r²SCAN at 500 eV (PAW, Γ point, dipole correction) then relaxed it for up to 12 steps, towards 0.12 eV/Å. Atoms tagged 0 stayed where the potentials put them, and those tagged 2 moved as one body. The undoped stacks' and crystalline oxides' values were calculated beforehand in the DFT code, with the same PAW files. A threshold shift is the vacuum step of a blank, which is the same stack with a layer of HfO₂, less this stack's.", "check_against_measurements": "This method missed its check: for six elements, differences between mean shifts were 0.32 V off, where 0.25 was allowed and predicting no change gives 0.44. That supports a large change's direction, and not its size. The other quantities are unchecked. No measured shift was compared for Nb.", "limits": "There is no silicon channel, gate metal or fixed charge, and the layer was put at the interface by hand. The potentials have no explicit long-range electrostatics. PET-MAD's energies favour large dipoles more than r²SCAN's do, so it probably exaggerates differences between layers. The slab's free faces can set its gap. The melt's height is fixed by an assumed volume for each oxide, which the added thickness mostly repeats.", "note": "This is one small glass. Its step scatters from glass to glass by 0.6 to 1.2 V, depending on the layer, so only the mean of many is a prediction. A state's shares are as the DFT code divides it among the atoms, and another division would give other shares.", "zero_of_the_shifts": "The blank only adds HfO₂ to HfO₂, which should shift nothing, yet its vacuum step lies 0.26 ± 0.05 V from that of the stack with no layer, for an unknown cause. So the zero of these shifts is unsure by about that much, and those from the blank were mostly more negative than the measured ones.", "threshold_shift_of_all_cells_V": {"mean": -0.548, "standard_error": 0.065, "cells": 128, "mean_from_the_stack_with_no_layer": -0.283}, "r2SCAN": {"vacuum_step_hafnia_less_silica_eV": -1.671, "slab_gap_eV": 3.576, "highest_filled_state_shares": {"O": 0.95, "Si": 0.01, "Hf": 0.02, "La": 0.01, "Nb": 0.01}, "lowest_empty_state_shares": {"O": 0.33, "Si": 0.0, "Hf": 0.1, "La": 0.05, "Nb": 0.52}, "threshold_shift_V": -0.252, "largest_force_left_eV_per_angstrom": 0.096, "dopants": {"La": {"effective_coordination_number": 5.37, "oxygen_bond_angstrom": 2.435, "share_of_its_oxygens_on_Si": 0.46, "share_of_its_oxygens_on_Hf": 0.38}, "Nb": {"effective_coordination_number": 5.86, "oxygen_bond_angstrom": 2.006, "share_of_its_oxygens_on_Si": 0.17, "share_of_its_oxygens_on_Hf": 0.58}}, "Si_O_Si_bridges": 44, "oxygens_on_one_Si": 9, "O_O_bonds": 0}, "structure_from_the_learned_potentials": {"cell_angstrom": [10.5, 10.5, 30.0], "elements": "O O O O O Si O Si O O O O Si O Si O Si O Si O O O O Si O Si Si Si O Si O O O Si O Si Si O Si Si O O Si O O Si O Si O O O O O O O Si Si O O O O Si O O O O O O Si O O Si O O O O Hf O Hf Hf Hf Hf O O O O O O O Hf O O O O O O Hf O Hf Hf O O O O O O Hf O O O O Hf O Hf O O O Hf O Hf O O O O Hf O O O O O Hf Hf Hf O O Hf Hf O O Hf O Hf Hf Hf O O La La O O O La La O O O Nb O O Nb La O O O O La", "tags": "1110100010101001100111111110100100011111110100100011001110100000010000101121112222212122212111212212111121221121212122222211221222121111121121121111111111111111111111", "positions_angstrom": [[4.07, 1.828, 10.555], [2.365, 7.598, 9.975], [5.293, 6.253, 12.075], [7.817, 4.798, 8.21], [10.286, 3.707, 12.677], [1.522, 1.25, 6.459], [5.402, 3.393, 7.953], [4.64, 0.647, 6.59], [6.359, 1.019, 12.914], [2.52, 8.545, 5.639], [4.334, 4.669, 9.988], [1.077, 5.396, 6.939], [4.475, 0.505, 9.694], [9.558, 6.74, 8.171], [8.636, 4.002, 7.053], [10.318, 9.227, 11.098], [2.432, 7.241, 11.542], [3.071, 0.876, 6.345], [10.462, 2.067, 8.812], [3.574, 8.225, 12.156], [9.033, 7.152, 12.418], [7.591, 6.617, 10.17], [3.684, 1.176, 13.258], [8.372, 5.938, 11.504], [10.417, 1.215, 11.928], [10.24, 8.258, 12.425], [6.552, 10.321, 11.866], [1.106, 8.886, 6.356], [7.607, 4.88, 12.411], [4.436, 5.568, 5.958], [0.708, 10.421, 5.896], [0.519, 2.949, 10.042], [4.964, 9.688, 5.956], [10.241, 6.297, 6.751], [1.336, 2.779, 5.853], [10.134, 8.765, 15.464], [4.299, 5.073, 11.546], [9.556, 0.874, 9.486], [3.638, 2.251, 12.072], [9.586, 0.171, 10.956], [2.822, 5.68, 11.806], [9.468, 5.242, 10.428], [2.011, 4.146, 6.486], [8.095, 10.338, 11.426], [1.316, 8.785, 7.983], [4.153, 4.334, 8.437], [2.074, 2.691, 12.097], [5.995, 3.208, 6.428], [0.04, 7.7, 5.973], [4.352, 5.691, 7.578], [1.397, 3.026, 15.313], [0.402, 7.301, 15.314], [7.597, 3.036, 6.323], [9.241, 5.176, 6.084], [3.102, 10.126, 9.646], [0.505, 2.764, 11.644], [4.974, 7.691, 12.823], [9.753, 3.099, 7.794], [6.085, 8.902, 12.618], [5.626, 4.54, 5.563], [3.855, 8.33, 7.878], [4.02, 8.399, 6.248], [4.667, 7.1, 5.512], [5.421, 1.825, 5.824], [1.115, 1.322, 8.004], [5.666, 10.311, 10.51], [2.792, 3.655, 7.839], [5.012, 0.698, 8.174], [2.661, 8.774, 8.9], [3.067, 4.83, 5.444], [4.51, 3.666, 12.394], [8.626, 5.834, 9.139], [4.83, 2.075, 18.159], [5.523, 0.33, 20.921], [2.234, 2.072, 24.555], [2.208, 8.098, 17.512], [4.144, 1.717, 20.002], [6.057, 8.43, 20.059], [7.484, 8.469, 24.128], [2.232, 5.883, 23.033], [0.484, 8.47, 24.131], [0.484, 3.219, 24.13], [7.484, 6.996, 22.74], [5.478, 3.23, 20.604], [0.483, 9.721, 22.546], [4.122, 5.391, 18.447], [0.484, 1.748, 22.74], [5.735, 7.324, 24.554], [0.484, 4.471, 22.548], [4.158, 9.103, 20.528], [9.232, 9.763, 24.502], [5.832, 8.836, 16.567], [3.672, 10.261, 19.019], [6.353, 1.513, 15.711], [9.233, 2.072, 24.554], [9.074, 5.743, 20.938], [3.984, 8.469, 24.131], [7.483, 1.746, 22.74], [7.518, 10.138, 20.318], [5.733, 5.883, 23.032], [9.596, 5.636, 16.902], [9.903, 3.164, 20.252], [2.878, 3.251, 19.835], [7.5, 4.778, 19.12], [2.233, 7.322, 24.556], [8.676, 8.409, 20.227], [5.732, 0.634, 23.03], [9.233, 7.322, 24.556], [5.782, 5.925, 20.932], [2.258, 5.606, 20.958], [3.981, 4.469, 22.549], [0.377, 8.617, 20.528], [7.483, 9.72, 22.544], [0.432, 5.027, 20.25], [3.982, 9.719, 22.547], [7.295, 6.843, 17.909], [2.231, 9.764, 24.504], [2.233, 0.634, 23.031], [0.484, 6.997, 22.741], [9.234, 0.634, 23.029], [5.733, 2.073, 24.555], [5.733, 4.515, 24.506], [2.097, 5.708, 16.288], [7.973, 3.026, 17.404], [7.483, 3.218, 24.131], [3.984, 1.747, 22.741], [7.419, 1.704, 19.734], [3.983, 6.996, 22.744], [7.481, 4.47, 22.547], [2.23, 4.514, 24.507], [7.624, 3.472, 20.544], [9.234, 5.883, 23.031], [7.406, 6.76, 19.97], [9.857, 8.242, 17.226], [8.484, 9.008, 15.332], [2.013, 10.152, 17.532], [4.084, 4.839, 20.319], [9.233, 4.512, 24.504], [2.27, 0.934, 20.949], [7.758, 8.637, 17.114], [5.734, 9.764, 24.504], [0.555, 1.432, 20.003], [6.686, 1.589, 17.648], [3.984, 3.218, 24.132], [1.055, 7.32, 12.336], [1.422, 1.6, 18.197], [1.458, 1.035, 14.34], [5.151, 10.298, 14.803], [9.376, 0.427, 20.926], [4.744, 7.58, 14.393], [2.352, 8.372, 20.748], [0.182, 4.935, 14.593], [2.628, 3.544, 17.309], [8.506, 4.213, 15.154], [0.359, 6.965, 19.394], [7.541, 10.278, 18.238], [7.858, 4.84, 16.933], [0.593, 9.992, 19.193], [1.001, 4.828, 18.377], [0.79, 6.706, 17.352], [6.843, 3.365, 13.918], [3.107, 0.318, 15.995], [10.367, 9.202, 13.733], [6.188, 5.036, 16.069], [0.562, 10.06, 15.995], [4.503, 6.858, 16.643]]}, "structure_after_r2SCAN": {"cell_angstrom": [10.5, 10.5, 30.0], "elements": "O O O O O Si O Si O O O O Si O Si O Si O Si O O O O Si O Si Si Si O Si O O O Si O Si Si O Si Si O O Si O O Si O Si O O O O O O O Si Si O O O O Si O O O O O O Si O O Si O O O O Hf O Hf Hf Hf Hf O O O O O O O Hf O O O O O O Hf O Hf Hf O O O O O O Hf O O O O Hf O Hf O O O Hf O Hf O O O O Hf O O O O O Hf Hf Hf O O Hf Hf O O Hf O Hf Hf Hf O O La La O O O La La O O O Nb O O Nb La O O O O La", "tags": "1110100010101001100111111110100100011111110100100011001110100000010000101121112222212122212111212212111121221121212122222211221222121111121121121111111111111111111111", "positions_angstrom": [[4.107, 1.814, 10.541], [2.358, 7.568, 9.938], [5.303, 6.208, 12.058], [7.817, 4.798, 8.21], [10.3, 3.724, 12.623], [1.522, 1.25, 6.459], [5.402, 3.393, 7.953], [4.64, 0.647, 6.59], [6.387, 0.973, 12.839], [2.52, 8.545, 5.639], [4.343, 4.642, 9.988], [1.077, 5.396, 6.939], [4.484, 0.483, 9.687], [9.558, 6.74, 8.171], [8.636, 4.002, 7.053], [10.386, 9.242, 11.063], [2.452, 7.218, 11.5], [3.071, 0.876, 6.345], [10.462, 2.067, 8.812], [3.614, 8.198, 12.071], [9.072, 7.189, 12.385], [7.6, 6.629, 10.166], [3.694, 1.131, 13.213], [8.402, 5.97, 11.493], [10.376, 1.224, 11.908], [10.29, 8.278, 12.392], [6.578, 10.261, 11.811], [1.106, 8.886, 6.356], [7.641, 4.92, 12.404], [4.436, 5.568, 5.958], [0.708, 10.421, 5.896], [0.528, 2.952, 10.025], [4.964, 9.688, 5.956], [10.241, 6.297, 6.751], [1.336, 2.779, 5.853], [10.173, 8.763, 15.42], [4.298, 5.042, 11.541], [9.552, 0.873, 9.466], [3.644, 2.22, 12.046], [9.597, 0.154, 10.923], [2.82, 5.653, 11.782], [9.484, 5.256, 10.418], [2.011, 4.146, 6.486], [8.118, 10.252, 11.365], [1.316, 8.785, 7.983], [4.153, 4.334, 8.437], [2.076, 2.633, 12.057], [5.995, 3.208, 6.428], [0.04, 7.7, 5.973], [4.352, 5.691, 7.578], [1.433, 3.027, 15.229], [0.466, 7.312, 15.249], [7.597, 3.036, 6.323], [9.241, 5.176, 6.084], [3.099, 10.122, 9.652], [0.509, 2.752, 11.619], [4.993, 7.663, 12.767], [9.753, 3.099, 7.794], [6.124, 8.847, 12.57], [5.626, 4.54, 5.563], [3.855, 8.33, 7.878], [4.02, 8.399, 6.248], [4.667, 7.1, 5.512], [5.421, 1.825, 5.824], [1.115, 1.322, 8.004], [5.671, 10.252, 10.472], [2.792, 3.655, 7.839], [5.012, 0.698, 8.174], [2.661, 8.774, 8.9], [3.067, 4.83, 5.444], [4.494, 3.637, 12.392], [8.626, 5.834, 9.139], [4.903, 2.081, 18.066], [5.563, 0.332, 20.816], [2.278, 2.082, 24.446], [2.26, 8.092, 17.431], [4.194, 1.717, 19.888], [6.093, 8.42, 19.952], [7.528, 8.479, 24.02], [2.276, 5.893, 22.924], [0.527, 8.48, 24.022], [0.528, 3.229, 24.022], [7.528, 7.006, 22.632], [5.518, 3.224, 20.519], [0.527, 9.731, 22.437], [4.178, 5.354, 18.344], [0.528, 1.758, 22.632], [5.778, 7.334, 24.446], [0.528, 4.481, 22.439], [4.2, 9.104, 20.424], [9.275, 9.773, 24.393], [5.872, 8.817, 16.488], [3.711, 10.263, 18.921], [6.392, 1.518, 15.618], [9.276, 2.082, 24.445], [9.123, 5.759, 20.833], [4.028, 8.479, 24.023], [7.526, 1.756, 22.631], [7.56, 10.147, 20.207], [5.777, 5.893, 22.924], [9.636, 5.646, 16.811], [9.946, 3.165, 20.158], [2.924, 3.241, 19.737], [7.546, 4.762, 19.026], [2.277, 7.332, 24.448], [8.711, 8.411, 20.105], [5.776, 0.644, 22.921], [9.277, 7.332, 24.447], [5.825, 5.918, 20.83], [2.304, 5.607, 20.852], [4.025, 4.479, 22.44], [0.415, 8.617, 20.435], [7.527, 9.73, 22.436], [0.479, 5.032, 20.144], [4.025, 9.729, 22.438], [7.339, 6.824, 17.814], [2.275, 9.774, 24.396], [2.276, 0.644, 22.922], [0.528, 7.007, 22.633], [9.277, 0.644, 22.92], [5.777, 2.083, 24.446], [5.776, 4.525, 24.398], [2.162, 5.705, 16.194], [8.048, 3.012, 17.336], [7.527, 3.228, 24.022], [4.027, 1.757, 22.633], [7.458, 1.702, 19.639], [4.027, 7.005, 22.636], [7.525, 4.48, 22.439], [2.274, 4.524, 24.399], [7.661, 3.461, 20.452], [9.278, 5.893, 22.923], [7.448, 6.756, 19.871], [9.9, 8.236, 17.148], [8.524, 8.991, 15.253], [2.062, 10.148, 17.459], [4.125, 4.825, 20.214], [9.277, 4.522, 24.395], [2.31, 0.934, 20.85], [7.79, 8.621, 17.031], [5.778, 9.774, 24.395], [0.601, 1.433, 19.902], [6.757, 1.588, 17.546], [4.027, 3.228, 24.023], [1.093, 7.326, 12.32], [1.475, 1.595, 18.11], [1.464, 1.011, 14.283], [5.17, 10.283, 14.741], [9.413, 0.428, 20.824], [4.722, 7.579, 14.329], [2.394, 8.382, 20.65], [0.235, 4.938, 14.526], [2.671, 3.521, 17.199], [8.566, 4.155, 15.098], [0.412, 6.968, 19.3], [7.588, 10.275, 18.133], [7.906, 4.83, 16.856], [0.635, 9.99, 19.107], [1.041, 4.829, 18.275], [0.842, 6.7, 17.269], [6.91, 3.33, 13.856], [3.136, 0.352, 15.928], [10.42, 9.227, 13.693], [6.244, 5.009, 15.977], [0.593, 10.065, 15.954], [4.53, 6.842, 16.561]]}, "run_times": ["melt and quench of 2 cells with the learned potential PET-MAD, 64 runs (166 atoms): 2,450 to 6,468 s each on 4 vCPUs (AMD EPYC, Intel Xeon).", "r²SCAN relaxation, 128 runs (166 atoms): 124 to 1,191 s each on 16 vCPUs (AMD EPYC, Intel Xeon).", "HSE06 single point, 4 runs (166 atoms): 526 to 824 s each on 16 vCPUs (AMD EPYC, Intel Xeon)."]}